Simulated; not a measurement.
{"material": "AlN with Mg on 25% of the cation sites and Zr on 25% of the cation sites, stress-free", "wanted": "its permittivity, stiffness and piezoelectric constants", "series": ["AlN with 12 Mg on cation sites and 12 X on cation sites, in a cell of 48 formula units, stress-free: the element X changes", "AlN with n Mg on cation sites and n Zr on cation sites, in a cell of 48 formula units, stress-free: the number n changes", "AlN with 12 X on cation sites and 12 Zr on cation sites, in a cell of 48 formula units, stress-free: the element X changes", "AlN with 12 Mg on cation sites and 12 Zr on cation sites, in a cell of 48 formula units, stress-free: the dopants' arrangement changes"], "method": "Plane-wave PAW DFT in our DFT code, at 0 K, in a neutral periodic cell of 48 formula units, Al24Mg12Zr12N48, with a smooth cutoff centred at 570 eV (510 in HSE06). Structures were searched with the learned potential PET-MAD, and relaxed on the forces of r²SCAN+rVV10. The cations are in one fixed quasi-random arrangement. The cell's a and c are relaxed, and it keeps its hexagonal shape. Values in r²SCAN, PBEsol, LDA and HSE06 are each relaxed again in that functional, on its own lattice. Gaps are between the last filled and the first empty level on four k-points that include Γ, after a search for lower electronic states. Optical permittivities and Born charges are by perturbation theory, on k-points that our DFT code refines. The ions' harmonic response, the stiffness and the Berry phases are by finite differences on the k-point (¼, ¼, ¼), and in HSE06 on those four points.", "definitions": "Permittivities are relative and at fixed strain, stiffnesses are at fixed field, and piezoelectric constants are the proper ones. All are those of one domain, with no part from moving walls, hopping defects or a change of phase. Axis 3 is c, from a cation to the anion that it bonds along c, and the tensors are averaged about it. d33f = e33/C33 and e31f = e31 − e33·C13/C33 are a clamped film's, kt² = e33²/(e33² + ε₀·ε33·C33), and the sound speed is the longitudinal one at open circuit. The effective polar frequency is that at which one vibration with all the Born charges' strength would give the ions' part of the permittivity. The shifts are means along axis 3, for a field or a strain along it, and linearity is tested only there. Coordinations are Hoppe's effective ones.", "known_errors": ["Mean errors of r²SCAN+rVV10 against measurements at room temperature, with marks that were set beforehand: undoped wurtzites' stiffness, 5% on 15 values (mark 10%); undoped wurtzites' piezoelectric constants, 17% on 6 values (mark 20%); undoped wurtzites' static permittivity, 8% on 5 values (mark 15%); AlScN's stiffness, 5% on 14 values (mark 10%) and 8% on 6 changes with doping (mark 50%); AlScN's piezoelectric constants e, 10% on 11 values (mark 20%) and 22% on 2 changes with doping (mark 50%); AlScN's piezoelectric constants d, 13% on 7 values (mark 30%); d33 in wurtzite alloys other than AlScN, 57% on 4 values (mark 30%), which misses; their gain in d33, 37% on 6 changes with doping (mark 50%); AlN alloys' coupling, 36% on 7 values (mark 30%) and 65% on 2 changes with doping (mark 50%), which misses; AlN alloys' sound speed, 6% on 5 values (mark 7%) and 20% on 3 changes with doping (mark 50%); AlN alloys' static permittivity, 19% on 8 values (mark 20%); wurtzites' optical permittivity, 12% on 11 values (mark 10%) and 37% on 5 changes with doping (mark 50%), which misses.", "For AlN and its alloys alone, the sizes were off by these amounts: static permittivity −35 to +15% (9 values); constants e −13 to +24% (14 values); constants d −22 to +28% (9 values); coupling −4 to +94% (7 values); stiffness −16 to +14% (19 values); optical permittivity −6 to −3% (3 values).", "Most alloys' measured values are films' or resonators', and laboratories differ by up to about half, so that error may not all be the method's. Strained films, GaN's piezoelectric constants and hosts other than AlN, GaN and ZnO weren't checked against measurements.", "Against denser k-meshes, in three alloys, the semilocal permittivities, stiffnesses and e33 moved by 0.2% at most, and the shears' e by under 2%.", "In 8 polar cells VASP, along our DFT code's patterns of shifts, differed on average by 12.6% in the ions' part of ε33, 1.2% in e33 and 0.3% in C33.", "In 12 nitride alloys, the standard deviation between two or three quasi-random arrangements was 0 to 8% in e33, 1 to 12% in d33f and 0 to 5% in ε33."], "phases": {"wurtzite": {"static_permittivity_33": {"r²SCAN+rVV10": 15.92, "r²SCAN": 15.76, "PBEsol": 17.64, "LDA": 17.62, "HSE06": 16.05}, "static_permittivity_11": {"r²SCAN+rVV10": 10.08, "r²SCAN": 10.1, "PBEsol": 10.71, "LDA": 10.54, "HSE06": 9.93}, "optical_permittivity_33": {"r²SCAN+rVV10": 5.47, "r²SCAN": 5.44, "PBEsol": 6.07, "LDA": 6.02, "HSE06": 5.19}, "optical_permittivity_11": {"r²SCAN+rVV10": 5.22, "r²SCAN": 5.19, "PBEsol": 5.72, "LDA": 5.68, "HSE06": 4.96}, "e33_C_per_m2": {"r²SCAN+rVV10": 3.2, "r²SCAN": 3.1, "PBEsol": 3.47, "LDA": 3.61, "HSE06": 3.27}, "e31_C_per_m2": {"r²SCAN+rVV10": -0.73, "r²SCAN": -0.69, "PBEsol": -0.76, "LDA": -0.83, "HSE06": -0.71}, "e15_C_per_m2": {"r²SCAN+rVV10": -0.27, "r²SCAN": -0.25, "PBEsol": -0.26, "LDA": -0.27, "HSE06": -0.24}, "d33_pm_per_V": {"r²SCAN+rVV10": 42.6, "r²SCAN": 39.1, "PBEsol": 65.0, "LDA": 68.2, "HSE06": 45.5}, "d31_pm_per_V": {"r²SCAN+rVV10": -15.1, "r²SCAN": -13.7, "PBEsol": -22.8, "LDA": -24.3, "HSE06": -15.8}, "d15_pm_per_V": {"r²SCAN+rVV10": -2.8, "r²SCAN": -2.7, "PBEsol": -2.9, "LDA": -2.9, "HSE06": -2.5}, "d33f_pm_per_V": {"r²SCAN+rVV10": 19.47, "r²SCAN": 18.71, "PBEsol": 24.65, "LDA": 24.36, "HSE06": 20.56}, "e31f_C_per_m2": {"r²SCAN+rVV10": -3.19, "r²SCAN": -2.99, "PBEsol": -3.84, "LDA": -4.09, "HSE06": -3.29}, "thickness_coupling_kt2_percent": {"r²SCAN+rVV10": 30.7, "r²SCAN": 29.3, "PBEsol": 35.4, "LDA": 36.0, "HSE06": 32.1}, "C33_GPa": {"r²SCAN+rVV10": 164, "r²SCAN": 166, "PBEsol": 141, "LDA": 148, "HSE06": 159}, "C11_GPa": {"r²SCAN+rVV10": 267, "r²SCAN": 267, "PBEsol": 253, "LDA": 265, "HSE06": 270}, "C12_GPa": {"r²SCAN+rVV10": 138, "r²SCAN": 134, "PBEsol": 136, "LDA": 146, "HSE06": 137}, "C13_GPa": {"r²SCAN+rVV10": 126, "r²SCAN": 123, "PBEsol": 125, "LDA": 134, "HSE06": 126}, "C44_GPa": {"r²SCAN+rVV10": 95, "r²SCAN": 94, "PBEsol": 90, "LDA": 96, "HSE06": 98}, "sound_speed_along_c_km_per_s": {"r²SCAN+rVV10": 7.8, "r²SCAN": 7.78, "PBEsol": 7.48, "LDA": 7.61, "HSE06": 7.76}, "gap_eV": {"r²SCAN+rVV10": 2.13, "r²SCAN": 2.15, "PBEsol": 1.77, "LDA": 1.69, "HSE06": 2.96}, "lattice_constants_A": {"r²SCAN+rVV10": [3.33, 5.005], "r²SCAN": [3.332, 5.029], "PBEsol": [3.342, 4.968], "LDA": [3.321, 4.901], "HSE06": [3.333, 4.993]}, "what_explains_them_in_r²SCAN+rVV10": {"c_over_a": 1.503, "mean_u": 0.401, "least_and_most_buckling_of_a_column_A": [0.29, 0.64], "volume_per_cation_site_A3": 24.03, "density_g_per_cm3": 3.896, "by_element": {"Al": {"coordination": 3.9, "bond_A": 1.906, "bader_charge_e": 2.49, "born_charge_11_33_e": [2.66, 2.79], "shift_against_N_pm_per_MV_per_cm": 0.31, "shift_against_N_pm_per_percent_of_strain": 1.11}, "Mg": {"coordination": 3.9, "bond_A": 2.079, "bader_charge_e": 1.7, "born_charge_11_33_e": [1.89, 2.04], "shift_against_N_pm_per_MV_per_cm": 0.43, "shift_against_N_pm_per_percent_of_strain": 1.95}, "Zr": {"coordination": 4.0, "bond_A": 2.073, "bader_charge_e": 2.29, "born_charge_11_33_e": [3.83, 4.3], "shift_against_N_pm_per_MV_per_cm": 0.65, "shift_against_N_pm_per_percent_of_strain": 2.67}, "N": {"coordination": 3.8, "bond_A": 1.975, "bader_charge_e": -2.24, "born_charge_11_33_e": [-2.76, -2.98]}}, "largest_shear_stress_that_the_held_shape_leaves_GPa": 1.1, "effective_polar_frequency_11_33_per_cm": [575, 420], "ions'_part_of_the_permittivity_33": {"linear": 10.44, "between fields of ±1 MV/cm": 10.43}, "with_the_ions_clamped": {"e33_C_per_m2": -0.43, "C33_GPa": 350}, "ions'_part_of_e33_C_per_m2": {"linear": 3.63, "between strains of ±0.5%": 3.64}}}}, "changes": {"from": "AlN, stress-free", "the wurtzite phase's static permittivity along c": {"r²SCAN+rVV10": 6.77, "r²SCAN": 6.59, "PBEsol": 7.85, "LDA": 8.09, "HSE06": 6.9, "methods_agree_on_the_sign": "yes"}, "the wurtzite phase's e33, in C/m²": {"r²SCAN+rVV10": 1.69, "r²SCAN": 1.64, "PBEsol": 1.88, "LDA": 1.97, "HSE06": 1.74, "methods_agree_on_the_sign": "yes"}, "the wurtzite phase's d33 with its plane clamped, in pm/V": {"r²SCAN+rVV10": 15.55, "r²SCAN": 14.9, "PBEsol": 20.17, "LDA": 19.93, "HSE06": 16.54, "methods_agree_on_the_sign": "yes"}, "the wurtzite phase's thickness coupling kt², in %": {"r²SCAN+rVV10": 23.9, "r²SCAN": 22.9, "PBEsol": 27.8, "LDA": 28.1, "HSE06": 25.0, "methods_agree_on_the_sign": "yes"}, "the wurtzite phase's C33, in GPa": {"r²SCAN+rVV10": -220, "r²SCAN": -218, "PBEsol": -213, "LDA": -223, "HSE06": -222, "methods_agree_on_the_sign": "yes"}}, "r²SCAN+rVV10_structure_of_the_wurtzite_phase": {"cell_A": [[9.989, 0.0, 0.0], [0.0, 11.534, 0.0], [0.0, 0.0, 10.01]], "fractional_positions": {"Al": "0.9943 0.0091 0.0086; 0.1654 0.2414 0.0023; 0.9983 0.0122 0.5022; 0.1554 0.2507 0.5053; 0.0008 0.1736 0.7533; 0.1639 0.4056 0.7497; 0.9948 0.6652 0.2600; 0.9933 0.4934 0.5173; 0.9920 0.6592 0.7462; 0.3315 0.1743 0.2593; 0.5036 0.4071 0.2565; 0.5054 0.2485 0.5175; 0.5054 0.9256 0.2567; 0.4999 0.9382 0.7550; 0.8375 0.2437 0.9917; 0.6725 0.0025 0.5041; 0.8381 0.2447 0.5137; 0.6727 0.1684 0.7523; 0.8269 0.4100 0.7499; 0.6635 0.4912 0.9960; 0.8398 0.9171 0.2628; 0.6739 0.4933 0.5135; 0.8327 0.7445 0.5013; 0.6826 0.6545 0.7617", "Mg": "0.0073 0.1626 0.2491; 0.1637 0.4046 0.2466; 0.1617 0.9326 0.2458; 0.1720 0.9338 0.7493; 0.3336 0.0114 0.0115; 0.3351 0.0112 0.4835; 0.3286 0.1628 0.7334; 0.5021 0.4193 0.7444; 0.3309 0.4876 0.0048; 0.3212 0.6561 0.7575; 0.6786 0.9975 0.9991; 0.8367 0.7577 0.0037", "Zr": "0.9965 0.4944 0.9823; 0.1490 0.7641 0.9900; 0.1557 0.7591 0.5051; 0.4965 0.2508 0.9748; 0.5049 0.7566 0.9682; 0.3309 0.6675 0.2288; 0.3278 0.4843 0.4880; 0.5079 0.7556 0.5206; 0.6677 0.1595 0.2444; 0.8364 0.4123 0.2540; 0.6704 0.6668 0.2386; 0.8405 0.9175 0.7394", "N": "0.9797 0.9976 0.1937; 0.1774 0.2398 0.1878; 0.9939 0.1706 0.4542; 0.1420 0.4131 0.4534; 0.9973 0.0197 0.6902; 0.1497 0.2547 0.6914; 0.9984 0.1695 0.9453; 0.1632 0.4017 0.9413; 0.9953 0.5119 0.1913; 0.1481 0.7452 0.2061; 0.9853 0.6539 0.4512; 0.1473 0.9243 0.4541; 0.9944 0.4942 0.7105; 0.1474 0.7475 0.7111; 0.9897 0.6643 0.9321; 0.1552 0.9338 0.9621; 0.3531 0.0123 0.2264; 0.4958 0.2530 0.1959; 0.3336 0.1988 0.4511; 0.5236 0.4082 0.4498; 0.3480 0.9899 0.6841; 0.5169 0.2455 0.7048; 0.3214 0.1750 0.9403; 0.5062 0.4249 0.9488; 0.3463 0.4927 0.2276; 0.5049 0.7659 0.1922; 0.3363 0.6711 0.4486; 0.5250 0.9153 0.4450; 0.3165 0.4900 0.6898; 0.5193 0.7472 0.7300; 0.3247 0.6681 0.9794; 0.5034 0.9265 0.9400; 0.6739 0.9853 0.2089; 0.8348 0.2502 0.1828; 0.6725 0.1659 0.4544; 0.8336 0.4113 0.4624; 0.6637 0.0086 0.6939; 0.8330 0.2506 0.7017; 0.6814 0.1671 0.9453; 0.8191 0.4052 0.9445; 0.6589 0.4894 0.1914; 0.8433 0.7540 0.2144; 0.6738 0.6563 0.4496; 0.8350 0.9131 0.4618; 0.6811 0.5033 0.6977; 0.8326 0.7341 0.6904; 0.6781 0.6514 0.9569; 0.8500 0.9211 0.9379"}}, "run_times": ["one phase's search with PET-MAD, and its r²SCAN+rVV10 relaxations in our DFT code, 2 runs (96 atoms): 180 to 303 s each on 4 vCPUs (AMD EPYC).", "r²SCAN+rVV10 relaxations and responses to fields and strains, for 1 phase, in our DFT code (96 atoms): 1,368 s on 8 vCPUs (AMD EPYC).", "the phases relaxed again in r²SCAN, in our DFT code, with steps from PET-MAD (96 atoms): 46 s on 4 vCPUs (AMD EPYC).", "r²SCAN relaxations and responses to fields and strains, for 1 phase, in our DFT code (96 atoms): 640 s on 8 vCPUs (AMD EPYC).", "the phases relaxed again in PBEsol, in our DFT code, with steps from PET-MAD (96 atoms): 48 s on 4 vCPUs (AMD EPYC).", "PBEsol relaxations and responses to fields and strains, for 1 phase, in our DFT code (96 atoms): 470 s on 8 vCPUs (AMD EPYC).", "the phases relaxed again in LDA, in our DFT code, with steps from PET-MAD (96 atoms): 59 s on 4 vCPUs (AMD EPYC).", "LDA relaxations and responses to fields and strains, for 1 phase, in our DFT code (96 atoms): 394 s on 8 vCPUs (AMD EPYC).", "HSE06 relaxations and responses to fields and strains, for 1 phase, in our DFT code (96 atoms): 168 s on one H100."]}